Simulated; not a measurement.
{"formula": "La2AgGa2", "space_group": "C2/m", "property": "plasma frequency and Fermi velocity", "method": {"name": "r²SCAN", "program": "The DFT code and BoltzTraP2 26.3.1", "known_error": "In our tests on 28 metals, its plasma frequencies missed the measured ones by 13% in the median and were mostly too high, most of all in the magnets Fe and FeSn, at 1.7 and 2.6 times the measured."}, "notes": ["BoltzTraP2 interpolated the bands from 1876 irreducible k-points. The sums over the Fermi surface are at 300 K, without spin–orbit coupling. The plasma frequency is Drude's, unscreened. All electrons are taken to have one mean free path λ, which isn't calculated. Correlations that make electrons heavier are left out."], "structure": {"cell": {"a": 10.99, "b": 4.675, "c": 11.342, "beta": 118.71}, "sites": [["La", "4i", 0.0811, 0, 0.39], ["La", "4i", 0.3039, 0, 0.8331], ["Ag", "4i", 0.3893, 0, 0.1553], ["Ga", "4i", 0.0699, 0, 0.9386], ["Ga", "4i", 0.3749, 0, 0.3942]], "relaxed_in": "r²SCAN", "starting_structure": "a calculated one from the Alexandria database"}, "values": {"plasma_frequency_eV": 2.24, "rms_fermi_velocity_1e5_m_per_s": 2.67, "resistivity_times_mean_free_path_1e-16_ohm_m2": 29.2, "lowest_plasma_frequency_eV": 1.84, "highest_plasma_frequency_eV": 2.42, "resistivity_times_mean_free_path_along_best_axis_1e-16_ohm_m2": 23.9, "resistivity_times_mean_free_path_along_worst_axis_1e-16_ohm_m2": 39.7}, "ground_state": {"method": "r²SCAN", "program": "dft", "energy_above_hull_meV_per_atom": 30, "magnetic_order": "none"}, "notes_on_the_results": {"notes": ["The plasma frequency is 2.42 eV at 5° from [10−1], 2.41 along b and 1.84 at 3° from [101], with a root mean square of 2.24. On their own k-mesh, these sums have 0.69 states per eV and atom at the Fermi level.", "The resistivity times λ is 23.9 × 10⁻¹⁶ Ω m² at 6° from [10−1], 28.0 along b and 39.7 at 4° from [101], with a harmonic mean of 29.2."]}, "run_times": {"this_property": ["r²SCAN single point with band energies, 8 runs (10 atoms, 200 k-points): from 13 s (bands at 86 k-points) to 44 s (bands at 938 k-points) on 16 vCPUs (AMD EPYC), summing to 4.2 min.", "BoltzTraP2, band interpolation and Boltzmann transport, 4 runs (10 atoms, 7 bands): from 3 s (86 irreducible k-points) to 17 s (1,876 irreducible k-points) on 4 vCPUs (AMD EPYC), summing to 27 s.", "Together these used 69 vCPU-minutes."]}}